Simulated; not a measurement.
{"formula": "C4H2N2NiO5S", "space_group": "P2_1", "property": "band gap", "method": {"name": "HSE06, without phonons or spin–orbit coupling", "program": "dft", "known_error": "In our tests on 44 magnetic insulators of 3d metals, HSE06 missed the measured gap, mostly an edge of absorption, by 0.7 eV on average, and was usually too wide."}, "notes": ["Excitations within a partly filled d shell can absorb light far below this gap.", "Coordinates of k are in the reciprocal axes of the conventional cell.", "The remaining notes are on the crystal's structure and ground state.", "r²SCAN+rVV10 can choose the wrong magnetic order, or give one to a crystal that really has none."], "structure": {"cell": {"a": 7.037, "b": 7.018, "c": 12.971, "beta": 91.44}, "sites": [["Ni", "2a", 0.2054, 0, 0.3191], ["Ni", "2a", 0.2795, 0.996, 0.8201], ["C", "2a", 0.0917, 0.6901, 0.192], ["C", "2a", 0.1904, 0.824, 0.121], ["C", "2a", 0.2026, 0.6588, 0.9352], ["C", "2a", 0.228, 0.8133, 0.0146], ["C", "2a", 0.4029, 0.9243, 0.5103], ["C", "2a", 0.4195, 0.9302, 0.6191], ["C", "2a", 0.4235, 0.3703, 0.3064], ["C", "2a", 0.451, 0.407, 0.5717], ["O", "2a", -0.0052, 0.5601, 0.152], ["O", "2a", 0.0646, 0.5866, 0.6718], ["O", "2a", 0.1064, 0.7304, 0.2868], ["O", "2a", 0.1745, 0.4916, 0.9601], ["O", "2a", 0.2212, 0.717, 0.8425], ["O", "2a", 0.2806, 0.3913, 0.5481], ["O", "2a", 0.289, 0.2762, 0.3404], ["O", "2a", 0.3585, 0.2721, 0.8295], ["O", "2a", 0.4491, 0.4145, 0.2134], ["O", "2a", 0.4811, 0.9189, 0.3361], ["N", "2a", 0.2259, 0.9624, 0.4771], ["N", "2a", 0.2351, 0.993, 0.1613], ["N", "2a", 0.257, 0.9816, 0.6621], ["N", "2a", 0.3002, 0.9752, 0.9798], ["H", "2a", 0.1276, 0.6221, 0.7379], ["H", "2a", 0.1477, 0.4957, 0.6359], ["H", "2a", 0.2751, 0.3586, 0.8681], ["H", "2a", 0.4024, 0.3366, 0.767], ["S", "2a", 0.0916, 0.0106, 0.5734], ["S", "2a", 0.3179, 0.1317, 0.0719]], "relaxed_in": "r²SCAN+rVV10", "starting_structure": "a measured one from the Crystallography Open Database"}, "values": {"band_gap_eV": 3.86, "gap_type": "direct", "valence_top_at": "zone-boundary point k = (0.5, 0, 0)", "conduction_bottom_at": "zone-boundary point k = (0.5, 0, 0)", "least_direct_gap_eV": 3.86}, "ground_state": {"method": "r²SCAN+rVV10", "program": "dft", "energy_above_hull_meV_per_atom": 178, "band_gap_eV": 2.35, "magnetic_order": "antiferromagnetic"}, "run_times": {"this_property": ["HSE06 single point with band energies (60 atoms, 12 k-points, bands at 8 k-points, spin-polarised): 2.5 min on 32 vCPUs (AMD EPYC)."]}}